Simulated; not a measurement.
{"formula": "C22H15Cl2O6P", "space_group": "P1", "property": "band gap", "method": {"name": "HSE06, without phonons or spin–orbit coupling, but for the values that name the coupling", "program": "dft", "known_error": "In our tests on crystals of molecules or rare-gas atoms, HSE06's gap was 2 to 4.6 eV narrower than our G₀W₀'s and 3.8 narrower than one measured band gap, though 0.3 above one edge of absorption."}, "notes": ["HSE06's band edges were sought on its k-mesh, at points where the ground state's bands lie at or near their edges, and where its own levels pointed to a narrower gap. So a place that symmetry doesn't fix is usually taken from those bands, and is only rough.", "Coordinates of k are in the reciprocal axes of the conventional cell."], "structure": {"cell": {"a": 7.817, "b": 8.312, "c": 9.404, "alpha": 97.98, "beta": 110.21, "gamma": 111.32}, "sites": [["C", "1a", 0, 0, 0], ["C", "1a", 0.0001, 0.6453, 0.2061], ["C", "1a", 0.0702, 0.2239, 0.7336], ["C", "1a", 0.1172, 0.358, 0.8674], ["C", "1a", 0.1284, 0.1356, 0.4945], ["C", "1a", 0.168, 0.2722, 0.6354], ["C", "1a", 0.2582, 0.5357, 0.9032], ["C", "1a", 0.3094, 0.451, 0.6723], ["C", "1a", 0.3547, 0.5819, 0.8055], ["C", "1a", 0.45, 0.0469, 0.8492], ["C", "1a", 0.533, 0.0388, 0.0035], ["C", "1a", 0.5428, 0.0376, 0.748], ["C", "1a", 0.5673, 0.5421, 0.3384], ["C", "1a", 0.5999, 0.8625, 0.398], ["C", "1a", 0.6339, 0.4199, 0.3954], ["C", "1a", 0.6499, 0.7158, 0.4399], ["C", "1a", 0.7143, 0.0238, 0.061], ["C", "1a", 0.7221, 0.02, 0.8046], ["C", "1a", 0.7801, 0.4721, 0.5509], ["C", "1a", 0.7971, 0.7686, 0.5952], ["C", "1a", 0.8077, 0.015, 0.9604], ["C", "1a", 0.8636, 0.6467, 0.6525], ["H", "1a", 0.0421, 0.3266, 0.9445], ["H", "1a", 0.1292, 0.7441, 0.1972], ["H", "1a", 0.1559, 0.1112, 0.2978], ["H", "1a", 0.2937, 0.6374, 1.0084], ["H", "1a", 0.3092, 0.0586, 0.8069], ["H", "1a", 0.3841, 0.4849, 0.5954], ["H", "1a", 0.4659, 0.7192, 0.8334], ["H", "1a", 0.4535, 0.5045, 0.2182], ["H", "1a", 0.4537, 0.0405, 0.0778], ["H", "1a", 0.4758, 0.0424, 0.6278], ["H", "1a", 0.5715, 0.2828, 0.3196], ["H", "1a", 0.7797, 0.0159, 0.1803], ["H", "1a", 0.8304, 0.3752, 0.5933], ["H", "1a", 0.9779, 0.6855, 0.7723], ["H", "1a", 0.9546, 0.7061, 0.2873], ["P", "1a", 0.8689, 0, 0.6974], ["O", "1a", 0.0427, 0.9728, 0.4733], ["O", "1a", 0.0434, 0.9859, 0.8773], ["O", "1a", 0.1137, 0.0021, 0.1293], ["O", "1a", 0.1955, 0.207, 0.3966], ["O", "1a", 0.4804, 0.8556, 0.2715], ["O", "1a", 0.7084, 0.0152, 0.5221], ["Cl", "1a", 0.0702, 0.4815, 0.2775], ["Cl", "1a", 0.7915, 0.5471, 0.0136]], "relaxed_in": "r²SCAN+rVV10", "starting_structure": "a measured one from the Crystallography Open Database"}, "values": {"band_gap_eV": 4.61, "gap_type": "indirect, but nearly direct", "valence_top_at": "zone-boundary point k = (0, 0.5, −0.5)", "conduction_bottom_at": "near k = (0.32, 0.31, −0.33)", "least_direct_gap_eV": 4.63, "least_direct_gap_at": "zone-boundary point k = (0, 0.5, −0.5)", "band_gap_with_spin_orbit_eV": 4.61}, "ground_state": {"method": "r²SCAN+rVV10", "program": "dft", "energy_above_hull_meV_per_atom": 253, "band_gap_eV": 3.73, "magnetic_order": "none"}, "notes_on_the_results": {"notes": ["Spin–orbit coupling doesn't change the gap in r²SCAN on this structure, and so is taken not to change HSE06's.", "The remaining notes are on the crystal's structure and ground state.", "Its volume ends 5% smaller than in the measured structure from which it began. The calculation leaves out thermal and zero-point expansion."]}, "run_times": {"this_property": ["HSE06 single point with band energies (46 atoms, 12 k-points, bands at 7 k-points): 39 s on 16 vCPUs (AMD EPYC).", "r²SCAN single point, 2 runs (46 atoms): 8 s (3×3×3 k-mesh) and 20 s (80 k-points) on 16 vCPUs (AMD EPYC).", "r²SCAN single point with band energies, 3 runs (46 atoms, 3×3×3 k-mesh): from 12 s (bands at 15 k-points) to 43 s (bands at 105 k-points) on 16 vCPUs (AMD EPYC), summing to 81 s.", "r²SCAN+SOC single point with band energies (46 atoms, 3×3×3 k-mesh, with a search for the band edges over many further k-points): 2.6 min on 16 vCPUs (AMD EPYC).", "Together these used 81 vCPU-minutes.", "Of these, the runs added for a study of the band edges with spin–orbit coupling (methods run: r²SCAN, r²SCAN+SOC) used 71 vCPU-minutes.", "A calculation may also rest on runs that weren't added for it."]}}